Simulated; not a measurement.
{"material": "amorphous SiO₂/largely crystalline HfO₂ with an oxide layer of 75% Ge and 25% Po", "family": "dipole layers between amorphous silica and largely crystalline hafnia", "design": {"dopant": "Po", "codopant": "Ge", "share": 75}, "added_cations_1e14_per_cm2": {"Ge": 5.44, "Po": 1.81}, "method": "Learned potentials made this structure. NEP89 quenched the two films, and PET-MAD relaxed them, and then, with every mass set to 25 u, melted the middle of the stack at 5000 K, held it at 3200 K for 4.5 ps, cooled it to 1400 K in 9 ps and then to 100 K, and relaxed it. r²SCAN at 500 eV (PAW, Γ point, dipole correction) then relaxed it for up to 12 steps, towards 0.12 eV/Å. Atoms tagged 0 stayed where the potentials put them, and those tagged 2 moved as one body. The undoped stacks' and crystalline oxides' values were calculated beforehand in the DFT code, with the same PAW files. A threshold shift is the vacuum step of a blank, which is the same stack with a layer of HfO₂, less this stack's.", "check_against_measurements": "This method missed its check: for six elements, differences between mean shifts were 0.32 V off, where 0.25 was allowed and predicting no change gives 0.44. That supports a large change's direction, and not its size. The other quantities are unchecked. No measured shift was compared for Ge. No measured shift was compared for Po.", "limits": "There is no silicon channel, gate metal or fixed charge, and the layer was put at the interface by hand. The potentials have no explicit long-range electrostatics. PET-MAD's energies favour large dipoles more than r²SCAN's do, so it probably exaggerates differences between layers. The slab's free faces can set its gap. The melt's height is fixed by an assumed volume for each oxide, which the added thickness mostly repeats.", "note": "This is one small glass. Its step scatters from glass to glass by 0.6 to 1.2 V, depending on the layer, so only the mean of many is a prediction. A state's shares are as the DFT code divides it among the atoms, and another division would give other shares.", "zero_of_the_shifts": "The blank only adds HfO₂ to HfO₂, which should shift nothing, yet its vacuum step lies 0.26 ± 0.05 V from that of the stack with no layer, for an unknown cause. So the zero of these shifts is unsure by about that much, and those from the blank were mostly more negative than the measured ones.", "threshold_shift_of_all_cells_V": {"mean": -0.609, "standard_error": 0.074, "cells": 126, "mean_from_the_stack_with_no_layer": -0.348}, "r2SCAN": {"vacuum_step_hafnia_less_silica_eV": -1.54, "slab_gap_eV": 3.687, "highest_filled_state_shares": {"O": 0.94, "Si": 0.01, "Hf": 0.03, "Ge": 0.01, "Po": 0.0}, "lowest_empty_state_shares": {"O": 0.46, "Si": 0.02, "Hf": 0.03, "Ge": 0.04, "Po": 0.46}, "threshold_shift_V": 0.572, "largest_force_left_eV_per_angstrom": 0.857, "dopants": {"Ge": {"effective_coordination_number": 4.31, "oxygen_bond_angstrom": 1.784, "share_of_its_oxygens_on_Si": 0.18, "share_of_its_oxygens_on_Hf": 0.68}, "Po": {"effective_coordination_number": 3.87, "oxygen_bond_angstrom": 2.1, "share_of_its_oxygens_on_Si": 0.75, "share_of_its_oxygens_on_Hf": 0.38}}, "Si_O_Si_bridges": 42, "oxygens_on_one_Si": 12, "O_O_bonds": 0}, "structure_from_the_learned_potentials": {"cell_angstrom": [10.5, 10.5, 29.0], "elements": "O O O Si O O Si O O Si Si Si O O Si Si O Si O Si O Si Si Si O O Si O Si O O O Si Si O O Si O O Si O O Si O O O O O O O O O O Si O Si Si O O Si O O O O O O O O Si O O O O Hf Hf O O O O O O O O Hf Hf O O Hf O O O Hf O O O O Hf Hf O O O O Hf O Hf O O O Hf O Hf Hf O O O O O Hf Hf Hf O O O Hf Hf O O Hf O Hf O O O Hf O Hf O O O O Hf O Hf O O O Ge Po O O O Po O Ge O Ge O Ge O O O O O Ge O Ge O O", "tags": "011011110011110001000010000011011101011110111101000011001110011110001010212112212221211212111111112222111222212212111221122122111222221121122211111111111111111111111111", "positions_angstrom": [[9.99, 1.163, 5.239], [7.223, 1.078, 11.285], [2.146, 0.722, 11.735], [6.334, 0.602, 7.029], [10.161, 8.127, 9.202], [8.158, 5.444, 13.338], [7.671, 4.022, 14.018], [0.548, 9.27, 11.23], [8.33, 4.993, 7.732], [7.31, 4.896, 8.996], [10.333, 1.583, 9.096], [4.579, 8.851, 9.743], [8.277, 9.298, 10.559], [0.116, 2.799, 10.136], [10.016, 8.405, 7.62], [2.273, 7.023, 6.849], [2.165, 5.665, 5.951], [8.16, 7.063, 12.952], [5.89, 4.426, 8.315], [10.462, 2.546, 6.028], [2.137, 4.033, 8.02], [7.879, 7.685, 5.806], [3.716, 4.732, 11.778], [8.198, 4.75, 6.115], [9.816, 9.944, 7.119], [5.176, 10.099, 6.477], [4.969, 8.501, 6.699], [7.59, 0.715, 6.01], [6.852, 1.359, 12.812], [6.87, 6.275, 9.754], [8.616, 7.689, 7.243], [3.763, 3.187, 12.373], [9.99, 4.248, 10.414], [9.684, 8.527, 10.709], [2.608, 6.528, 8.374], [6.692, 7.266, 12.237], [9.007, 10.452, 5.794], [0.599, 0.389, 13.975], [2.814, 4.899, 10.468], [7.533, 0.131, 9.96], [3.137, 5.431, 13.152], [3.49, 7.952, 6.254], [5.892, 6.548, 11.002], [9.307, 7.362, 11.821], [8.906, 0.994, 9.46], [7.743, 0.605, 13.956], [8.546, 9.016, 5.042], [8.37, 4.244, 10.094], [6.987, 0.029, 8.394], [0.841, 7.789, 6.898], [8.214, 6.169, 5.272], [1.482, 3.083, 5.668], [4.613, 7.504, 10.714], [2.083, 0.46, 13.339], [6.249, 7.796, 5.961], [5.566, 3.624, 6.916], [1.972, 5.211, 9.126], [6.593, 4.142, 15.177], [1.052, 0.515, 9.307], [2.477, 4.132, 6.436], [10.492, 2.224, 7.611], [7.05, 2.969, 12.978], [5.656, 9.849, 10.396], [3.032, 9.41, 9.948], [5.254, 5.142, 11.478], [5.664, 2.043, 7.229], [4.088, 3.887, 6.288], [4.992, 8.235, 8.288], [1.712, 10.198, 10.531], [6.736, 4.058, 5.868], [0.394, 5.313, 9.547], [9.41, 3.754, 5.685], [3.578, 0.447, 21.944], [9.155, 0.42, 19.849], [2.165, 5.704, 22.429], [2.645, 1.63, 14.355], [2.403, 9.201, 20.303], [8.786, 2.206, 23.909], [8.788, 9.201, 23.91], [2.371, 5.736, 20.325], [1.05, 0.455, 22.144], [6.301, 3.956, 22.144], [0.728, 9.205, 23.956], [6.083, 4.955, 16.883], [10.082, 0.454, 23.536], [0.785, 5.557, 16.983], [2.182, 7.286, 18.453], [2.166, 9.204, 22.429], [5.304, 0.388, 18.328], [8.787, 5.706, 23.911], [9.86, 7.995, 16.511], [8.7, 4.073, 19.784], [7.74, 2.247, 20.262], [7.82, 0.428, 18.463], [10.171, 8.971, 19.737], [4.331, 5.71, 16.146], [3.862, 7.376, 19.796], [6.395, 2.104, 18.467], [8.829, 7.449, 21.952], [3.536, 9.202, 23.902], [8.83, 0.45, 21.953], [0.727, 2.205, 23.957], [1.373, 9.263, 18.589], [5.012, 9.086, 20.136], [3.978, 7.608, 16.163], [6.302, 0.457, 22.144], [3.576, 3.951, 21.946], [1.048, 3.954, 22.141], [4.829, 7.454, 23.531], [4.849, 7.995, 17.9], [7.418, 9.205, 22.437], [2.164, 2.205, 22.429], [7.702, 9.215, 20.347], [5.975, 2.204, 23.957], [4.843, 5.681, 19.557], [6.606, 1.747, 16.438], [0.386, 0.575, 18.781], [4.829, 0.453, 23.529], [10.082, 3.954, 23.535], [0.33, 1.892, 15.261], [2.39, 2.013, 20.047], [1.051, 7.454, 22.143], [6.303, 7.456, 22.146], [3.882, 3.917, 19.696], [4.829, 3.954, 23.53], [5.976, 5.704, 23.958], [2.963, 9.596, 13.547], [6.456, 9.261, 18.623], [7.13, 6.502, 16.255], [7.416, 2.205, 22.436], [3.534, 2.202, 23.9], [3.536, 5.706, 23.901], [0.729, 5.703, 23.956], [10.082, 7.453, 23.535], [7.512, 3.97, 18.174], [8.872, 7.415, 19.839], [3.578, 7.45, 21.944], [4.962, 2.201, 20.06], [10.201, 2.801, 19.452], [8.827, 3.953, 21.953], [7.417, 5.705, 22.438], [5.976, 9.206, 23.957], [3.885, 0.37, 19.78], [1.3, 2.206, 16.913], [10.334, 4.561, 11.973], [5.319, 0.828, 13.179], [1.194, 2.263, 18.673], [3.347, 3.629, 14.331], [2.021, 7.942, 15.877], [2.806, 10.451, 18.124], [1.21, 3.682, 14.327], [4.899, 9.316, 12.952], [2.091, 4.01, 18.6], [0.617, 6.913, 15.902], [7.864, 7.817, 18.212], [1.326, 5.647, 18.734], [9.327, 1.038, 16.122], [7.687, 0.615, 15.743], [4.934, 3.536, 17.916], [7.266, 9.466, 16.35], [8.265, 7.968, 14.265], [9.242, 3.541, 14.469], [10.167, 5.765, 19.437], [8.112, 7.909, 16.086], [0.147, 6.302, 14.312], [10.41, 4.713, 13.672], [5.082, 8.497, 14.813], [7.722, 5.769, 20.363]]}, "structure_after_r2SCAN": {"cell_angstrom": [10.5, 10.5, 29.0], "elements": "O O O Si O O Si O O Si Si Si O O Si Si O Si O Si O Si Si Si O O Si O Si O O O Si Si O O Si O O Si O O Si O O O O O O O O O O Si O Si Si O O Si O O O O O O O O Si O O O O Hf Hf O O O O O O O O Hf Hf O O Hf O O O Hf O O O O Hf Hf O O O O Hf O Hf O O O Hf O Hf Hf O O O O O Hf Hf Hf O O O Hf Hf O O Hf O Hf O O O Hf O Hf O O O O Hf O Hf O O O Ge Po O O O Po O Ge O Ge O Ge O O O O O Ge O Ge O O", "tags": "011011110011110001000010000011011101011110111101000011001110011110001010212112212221211212111111112222111222212212111221122122111222221121122211111111111111111111111111", "positions_angstrom": [[9.99, 1.163, 5.239], [7.137, 1.096, 11.06], [2.283, 0.697, 11.486], [6.334, 0.602, 7.029], [10.178, 8.129, 9.182], [8.258, 5.447, 13.276], [7.718, 4.036, 13.975], [0.464, 9.368, 11.176], [8.33, 4.993, 7.732], [7.31, 4.896, 8.996], [10.486, 1.615, 9.074], [4.37, 8.709, 9.729], [8.249, 9.325, 10.494], [0.194, 2.806, 10.137], [10.016, 8.405, 7.62], [2.273, 7.023, 6.849], [2.165, 5.665, 5.951], [8.197, 7.021, 12.808], [5.89, 4.426, 8.315], [10.462, 2.546, 6.028], [2.137, 4.033, 8.02], [7.879, 7.685, 5.806], [3.799, 4.68, 11.697], [8.198, 4.75, 6.115], [9.816, 9.944, 7.119], [5.176, 10.099, 6.477], [4.969, 8.501, 6.699], [7.59, 0.715, 6.01], [6.991, 1.415, 12.637], [6.906, 6.307, 9.686], [8.616, 7.689, 7.243], [3.863, 3.148, 12.274], [10.005, 4.249, 10.371], [9.667, 8.54, 10.655], [2.608, 6.528, 8.374], [6.708, 7.193, 12.147], [9.007, 10.452, 5.794], [0.812, 0.262, 13.7], [2.832, 4.89, 10.443], [7.725, 0.211, 9.837], [3.298, 5.405, 13.086], [3.49, 7.952, 6.254], [5.901, 6.49, 10.925], [9.303, 7.3, 11.643], [9.065, 1.002, 9.397], [7.98, 0.529, 13.597], [8.546, 9.016, 5.042], [8.381, 4.219, 10.07], [6.987, 0.029, 8.394], [0.841, 7.789, 6.898], [8.214, 6.169, 5.272], [1.482, 3.083, 5.668], [4.571, 7.379, 10.684], [2.296, 0.416, 13.086], [6.249, 7.796, 5.961], [5.566, 3.624, 6.916], [1.977, 5.211, 9.119], [6.458, 4.144, 14.949], [1.15, 0.507, 9.175], [2.477, 4.132, 6.436], [10.492, 2.224, 7.611], [7.315, 2.984, 12.812], [5.179, 9.836, 10.515], [2.791, 9.109, 9.786], [5.34, 5.044, 11.346], [5.664, 2.043, 7.229], [4.088, 3.887, 6.288], [4.992, 8.235, 8.288], [1.696, 10.13, 10.412], [6.736, 4.058, 5.868], [0.392, 5.32, 9.499], [9.41, 3.754, 5.685], [3.916, 0.415, 21.488], [9.432, 0.319, 19.416], [2.503, 5.671, 21.973], [2.779, 1.598, 14.117], [2.728, 9.137, 19.816], [9.124, 2.173, 23.453], [9.126, 9.169, 23.454], [2.747, 5.697, 19.871], [1.388, 0.422, 21.688], [6.639, 3.923, 21.688], [1.066, 9.172, 23.5], [6.114, 5.1, 16.756], [10.42, 0.421, 23.08], [1.15, 5.608, 16.528], [2.586, 7.255, 17.992], [2.504, 9.171, 21.974], [5.577, 0.38, 17.881], [9.125, 5.673, 23.456], [9.954, 7.948, 16.284], [8.991, 4.04, 19.33], [8.116, 2.195, 19.807], [8.104, 0.39, 18.032], [10.463, 8.926, 19.19], [4.357, 5.748, 15.95], [4.179, 7.373, 19.37], [6.699, 2.085, 18.001], [9.167, 7.416, 21.496], [3.874, 9.169, 23.446], [9.168, 0.417, 21.497], [1.066, 2.172, 23.501], [1.658, 9.253, 18.051], [5.325, 9.091, 19.736], [4.018, 7.648, 15.934], [6.64, 0.424, 21.688], [3.915, 3.919, 21.49], [1.387, 3.921, 21.685], [5.168, 7.421, 23.075], [5.149, 7.974, 17.518], [7.756, 9.172, 21.981], [2.502, 2.172, 21.973], [8.036, 9.182, 19.904], [6.314, 2.172, 23.502], [5.182, 5.628, 18.91], [6.974, 1.741, 15.998], [0.717, 0.597, 18.478], [5.167, 0.42, 23.074], [10.42, 3.921, 23.079], [0.547, 1.8, 14.93], [2.712, 2.035, 19.612], [1.389, 7.421, 21.687], [6.641, 7.423, 21.69], [4.178, 3.855, 19.253], [5.168, 3.921, 23.074], [6.314, 5.671, 23.502], [3.24, 9.586, 13.197], [6.731, 9.267, 18.215], [7.386, 6.33, 15.866], [7.754, 2.173, 21.98], [3.873, 2.17, 23.444], [3.874, 5.673, 23.445], [1.067, 5.67, 23.5], [10.42, 7.421, 23.079], [7.688, 3.972, 17.81], [9.18, 7.375, 19.382], [3.917, 7.417, 21.489], [5.29, 2.169, 19.65], [10.549, 2.995, 18.845], [9.165, 3.92, 21.497], [7.755, 5.672, 21.982], [6.314, 9.174, 23.501], [4.179, 0.35, 19.329], [1.626, 2.124, 16.508], [10.352, 4.556, 11.908], [5.491, 0.936, 13.119], [1.507, 2.263, 18.242], [3.43, 3.614, 14.236], [2.019, 8.244, 15.71], [3.096, 10.446, 17.665], [1.297, 3.668, 14.104], [5.192, 9.43, 12.756], [2.428, 4.003, 18.115], [0.761, 7.029, 15.593], [7.996, 7.698, 17.837], [1.667, 5.634, 18.276], [9.624, 0.815, 15.804], [7.973, 0.496, 15.388], [5.131, 3.389, 17.449], [7.397, 9.408, 16.036], [8.389, 8.037, 14.018], [9.3, 3.595, 14.485], [10.519, 5.812, 18.984], [8.228, 7.827, 15.807], [0.31, 6.37, 14.027], [10.436, 4.725, 13.601], [5.142, 8.394, 14.6], [8.047, 5.744, 19.923]]}, "run_times": ["melt and quench of 2 cells with the learned potential PET-MAD, 64 runs (168 atoms): 3,401 to 5,595 s each on 4 vCPUs (AMD EPYC, Intel Xeon).", "r²SCAN relaxation, 128 runs (168 atoms): 415 to 2,333 s each on 16 vCPUs (AMD EPYC, Intel Xeon).", "HSE06 single point, 4 runs (168 atoms): 967 to 1,011 s each on 16 vCPUs (AMD EPYC)."]}